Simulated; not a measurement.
{"defect": "interstitial H", "place": "0.0 Å into the β-Ga₂O₃ from interface 2, β-Ga₂O₃(010) over amorphous SiO₂", "stack": "amorphous SiO₂ on β-Ga₂O₃(010)", "series": ["interstitial H in a stack of amorphous SiO₂ on β-Ga₂O₃(010), by its depth at interface 2, β-Ga₂O₃(010) over amorphous SiO₂"], "model": "The clean cell has 280 atoms and is 12.2 × 11.6 Å in the plane. It repeats 12 Å of β-Ga₂O₃ and 13 Å of amorphous SiO₂, with no vacuum. The periodic stack has 12 Å of β-Ga₂O₃(010), at its own lattice, and 13 Å of amorphous SiO₂, with two abrupt interfaces and no hydrogen. The glass was melted and quenched between the crystal's faces, with springs to keep the crystal whole, on the learned potential NEP89, and then annealed on the learned potential PET-MAD, while a restraint kept the layers from polarising along the normal. This one was chosen from 10 that r²SCAN relaxed, by their energies, gaps, built-in fields and odd coordinations. r²SCAN aged it by keeping whichever of 350 local disturbances lowered it, and relaxed its atoms and its period. In r²SCAN the clean stack has filled states on the interfaces' O up to 0.9 eV over the crystal's valence edge, which can take a hole from a defect. It is one model of many possible local structures.", "method": "Plane-wave PAW DFT in our DFT code, with waves that fade out about a cutoff of 510 eV and end at 561, the one k-point (¼, ¼, ¼) and 0.01 eV of Gaussian smearing. The meta-GGA r²SCAN and the screened hybrid HSE06 each relaxed all the atoms, at a fixed lattice. The learned potential PET-MAD, which knows no charge, relaxed 70 starts near this site and proposed 20 forms. Rough neutral single points, and then the relaxed states' orbitals, suggested which charges could be stable with the Fermi level between about 0.0 and 5.8 eV on HSE06's scale below. No charge past ±4 was tried, nor past ±2 in a cell that differs from the clean one only by an O atom or an added H. r²SCAN relaxed the likeliest forms, and some that were built by rule, with the charge +1, 0 or −1. In each charge that it held, it also relaxed any new form among the lowest two that another learned potential found from those forms and 32 or more distortions. That search had two rounds, whose starts and forms are counted together, repeats included. The second had more and other distortions, and handed up to twice as many forms to r²SCAN. HSE06 relaxed the lowest of them and further starts, with the charge +1, 0 or −1. Each charge's lowest state was then solved again, in every functional, with a free spin and a search for lower electronic states. A charge counts only if it stays at the defect. Its periodic images are removed by this study's own solution of Komsa and Pasquarello's model, with a Gaussian charge and a fitted dipole between layers of calculated permittivity, lined up at the far atoms. As a check, HSE06 relaxed each state again in a cell of twice the area, without that search. A layer's band edges are calculated apart, in the same functional on a k-mesh, and lined up by the potential at its inner atoms. They are the bulk material's, and lack a thin layer's confinement, though a monolayer's are those of the lone sheet. A crystal's have r²SCAN's shift from spin–orbit coupling, which nothing else has, and a glass's lie in the tails of its bands. No energy has vibrations or temperature.", "known_errors": "Against 10 measured levels of dangling bonds at Si and SiC under SiO₂, HSE06 was 0.58 eV off on average (28% of the gap). That failed our check, as it did no better between like cases than predicting no change. On Si its +1/0 levels were on average 0.31 eV too low (28%), and its 0/−1 levels 0.13 eV too high (12%). On SiC those of a C adatom over a second-layer C, which may not be the measured centre, were 2.01 eV too high (62%). Against 46 measured levels of main-group defects in bulk crystals, placed in the middle of such stacks' channels, HSE06 gave a value for 43, and was 0.13 eV off on average (7% of the gap). That missed our marks, but beat predicting no change between like cases. Against 24 measured levels of transition metals placed likewise, HSE06 was 0.18 eV off on average (13% of the gap). That passed our check. Against 9 measured levels in insulators, which are less surely assigned, HSE06 gave a value for 7, and was 0.54 eV off on average (8% of the insulator's calculated gap), mostly too low. That missed our marks, but beat predicting no change between like cases. Against 36 measured valence offsets at insulators, HSE06 was 0.73 eV off on average (36% of their size), mostly too low. That missed our marks, but beat predicting no change between like cases. HSE06's isotropic hyperfine couplings were a median of 22% from 9 measured ones. That missed our marks, but beat predicting no change between like cases. This stack's HSE06 barrier for holes from β-Ga₂O₃ into amorphous SiO₂, as a mean over its interfaces, is 0.86 eV (86%) under the median of 3 laboratories' measurements, which span 0.8 eV. A 4×4 k-mesh moved r²SCAN's formation energies of seven defects by up to 0.03 eV (about 1%) in a stack on Si that is 12 Å wide, and a Si vacancy's by 0.18 eV (about 5%) in one of 11 Å. The search for forms had one round unless the method says two, and it can miss a lower one, above all in a glass. After one round, a harder search put some charge over 0.1 eV lower in r²SCAN in 18 of 70 random defects, by 0.55 eV on average (19% of those formation energies) and up to 1.3. After two, a third round did so in 8 of 50 others, by 0.47 eV on average (23% of those formation energies) and up to 1.0. A state with fewer than two unpaired electrons had our DFT code's light search for lower electronic states, and its standard one lowered none of 180 such states. In 139 defects, VASP's r²SCAN levels on the same structures differed by 0.02 eV on average (0.8% of the first layer's HSE06 gap).", "notes": ["In HSE06's charge 0 the H is no atom or hydride, but still a proton on an anion, and each electron beyond charge +1 lies on the stack's own atoms beside it.", "In HSE06 the valence band of amorphous SiO₂ reaches into the gap of β-Ga₂O₃, to 0.27 eV, so a level or a Fermi level under that lies in that band.", "At a level outside the gap of β-Ga₂O₃, one of the two charges would in time give its carrier to those bands. It stays at the defect here, since this thin cell's gap is wider or its own atoms hold it."], "conventions": "Edges, levels and orbitals count from each functional's own valence edge of β-Ga₂O₃, where that layer comes nearest to the defect. A formation energy has the Fermi level there, and exchanges atoms with H₂ molecules. Atoms keep their numbers in the clean stack. The near atoms' places count from the defect's centre, with z across the layers. Each is at its periodic image nearest that, so a bond may cross the cell's edge. An IAO charge is an atom's charge in our DFT code's intrinsic atomic orbitals. A distortion includes any shift of whole layers against each other, which so small a cell can exaggerate.", "band_edges_eV": {"HSE06": {"β-Ga₂O₃": {"valence": 0.0, "conduction": 4.19}, "amorphous SiO₂": {"valence": 0.27, "conduction": 7.74}}, "HISS": {"β-Ga₂O₃": {"valence": 0.0, "conduction": 5.35}, "amorphous SiO₂": {"valence": 0.28, "conduction": 8.82}}, "TASK": {"β-Ga₂O₃": {"valence": 0.0, "conduction": 4.22}, "amorphous SiO₂": {"valence": 0.22, "conduction": 8.72}}, "r²SCAN": {"β-Ga₂O₃": {"valence": 0.0, "conduction": 3.02}, "amorphous SiO₂": {"valence": 0.24, "conduction": 6.6}}, "G₀W₀ from HSE06, in the bulk crystal, on HSE06's scale, with no like correction to the defect's levels": {"known_error": "G₀W₀'s edges aren't shown to be better than the hybrids'.", "β-Ga₂O₃": {"valence": -1.09, "conduction": 4.38}}}, "lowest held charges as the Fermi level rises through the gap of β-Ga₂O₃": {"HSE06": ["+1"], "HISS": ["+1", "−1"], "TASK": ["+1", "−1"], "r²SCAN": ["+1"]}, "charge_transition_levels": [{"charges": "+1/0", "eV": {"HSE06": 4.45, "HISS": 5.19, "TASK": 3.89, "r²SCAN": 3.43}, "against β-Ga₂O₃": {"over the conduction edge": ["HSE06", "r²SCAN"], "in the gap": ["HISS", "TASK"]}, "in_HSE06": {"both_charges_can_be_the_lowest": false, "mass_weighted_distortion_angstrom_root_u": 4.9, "note": "The two charges differ in their bonds, so the distortion and any relaxation energy include that rebonding, which may have a barrier.", "from the edges of β-Ga₂O₃, eV": {"over_valence": 4.45, "under_conduction": -0.25}, "from the edges of amorphous SiO₂, eV": {"over_valence": 4.17, "under_conduction": 3.3}, "at the fixed atoms of charge 0": {"vertical_level_eV": 2.64, "relaxation_energy_eV": 1.8}, "eV in a cell of twice the area": 4.49}}, {"charges": "+1/−1", "eV": {"HSE06": 4.36, "HISS": 5.04, "TASK": 3.59, "r²SCAN": 3.38}, "against β-Ga₂O₃": {"over the conduction edge": ["HSE06", "r²SCAN"], "in the gap": ["HISS", "TASK"]}, "in_HSE06": {"both_charges_can_be_the_lowest": true, "mass_weighted_distortion_angstrom_root_u": 7.9, "note": "The two charges differ in their bonds, so the distortion and any relaxation energy include that rebonding, which may have a barrier.", "from the edges of β-Ga₂O₃, eV": {"over_valence": 4.36, "under_conduction": -0.17}, "from the edges of amorphous SiO₂, eV": {"over_valence": 4.09, "under_conduction": 3.38}, "eV in a cell of twice the area": 4.38}}, {"charges": "0/−1", "eV": {"HSE06": 4.28, "HISS": 4.9, "TASK": 3.29, "r²SCAN": 3.33}, "against β-Ga₂O₃": {"over the conduction edge": ["HSE06", "r²SCAN"], "in the gap": ["HISS", "TASK"]}, "in_HSE06": {"both_charges_can_be_the_lowest": false, "mass_weighted_distortion_angstrom_root_u": 5.6, "note": "The two charges differ in their bonds, so the distortion and any relaxation energy include that rebonding, which may have a barrier.", "from the edges of β-Ga₂O₃, eV": {"over_valence": 4.28, "under_conduction": -0.08}, "from the edges of amorphous SiO₂, eV": {"over_valence": 4.01, "under_conduction": 3.47}, "eV in a cell of twice the area": 4.27}}], "U = E(q+1) + E(q−1) − 2E(q), in eV, by q": {"0": {"HSE06": -0.17, "HISS": -0.29, "TASK": -0.61, "r²SCAN": -0.1}}, "agreement_of_the_functionals": {"formation_energies_of_one_sign": "3 of 3"}, "run_times": ["r²SCAN relaxation in our DFT code, 24 runs (280 to 281 atoms): 73 to 1,048 s each on 16 vCPUs (AMD EPYC, AMD EPYC 9755, Intel Xeon, Intel Xeon 6975P-C, Intel Xeon Platinum 8259CL, Intel Xeon Platinum 8488C).", "search of the defect's forms with the learned potential PET-MAD, 2 runs (281 atoms): 321 to 403 s each on 16 vCPUs (Intel Xeon).", "r²SCAN single point with a search for lower states in our DFT code, 4 runs (280 to 281 atoms): 136 to 566 s each on 16 vCPUs (AMD EPYC, Intel Xeon).", "r²SCAN rough single points on the proposed forms in our DFT code, 4 runs (281 atoms): 73 to 203 s each on 16 vCPUs (AMD EPYC, Intel Xeon).", "relaxations with a learned potential, and not DFT, 6 runs (281 atoms): 9 to 19 s each on one shared H100.", "HSE06 relaxation in our DFT code, 4 runs (280 to 281 atoms): 521 to 860 s each on 16 vCPUs (AMD EPYC, Intel Xeon, Intel Xeon Platinum 8488C).", "HSE06 single point with a search for lower states in our DFT code (280 atoms): 974 s on 32 vCPUs (Intel Xeon).", "HSE06 relaxation in our DFT code (281 atoms): 582 s on 32 vCPUs (AMD EPYC).", "HSE06 single point with a search for lower states in our DFT code, 4 runs (281 atoms): 41 to 45 s each on one H100.", "HISS single point with a search for lower states in our DFT code, 3 runs (281 atoms): 55 to 58 s each on one H100.", "HISS single point with a search for lower states in our DFT code (280 atoms): 731 s on 32 vCPUs (AMD EPYC).", "TASK single point with a search for lower states in our DFT code, 3 runs (281 atoms): 13 to 18 s each on one H100.", "TASK single point with a search for lower states in our DFT code (280 atoms): 152 s on 16 vCPUs (AMD EPYC).", "r²SCAN relaxation in our DFT code (280 atoms): 12 s on one H100.", "HSE06 relaxation in our DFT code, 4 runs (560 to 561 atoms): 33 to 108 s each on one H100."]}